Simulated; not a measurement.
{"formula": "URuAsO", "space_group": "P4/nmm", "property": "magnetic ground state among collinear orders", "method": {"name": "r²SCAN", "program": "dft", "known_error": "On compounds of Ce, Yb and the actinides in our tests, it told rightly whether a magnet has a net moment or is an antiferromagnet in 29 of 41, and gave moments to 30 of 43 that have no magnetic order. Its competing phases and elements may have used any of our builds. Put on one zero, their energies agreed within 0.13 meV per atom in nine of ten, but about one magnetic run in fifty ended in another state."}, "notes": ["The moments are spins alone, and a site's is that within a sphere whose radius is about 0.4 of its atom's shortest bond.", "The values with spin–orbit coupling rest on a further run, with no atom moved and the spins started along c. All the others leave it out. A small change in an actinide's spin doesn't show that the coupling matters little.", "A partly filled 5f shell has several states in r²SCAN, and a calculation can end in one that is up to 0.1 eV per atom above the lowest, with another gap and another ranking of the magnetic orders. In our tests, r²SCAN's volumes for metals with moments on uranium ran from 4% too small to 7% too large.", "The moments on uranium are the spins alone, without the orbital moment, which opposes the spin and is usually as large or larger. The real moments on uranium, and their order, may be quite different, and in many such metals they vanish.", "The fillings of the 5f orbitals in these states weren't compared, so some of the difference between them may not be a coupling of the spins.", "DFT can miss strong correlation in the 5f bands of uranium, so the real states at the Fermi level may be quite different.", "r²SCAN can give a metal moments that are too large, or that the real one lacks, and can choose the wrong order."], "caution": "Some of these results are doubtful; see the notes after them.", "structure": {"origin_choice": 2, "cell": {"a": 4.081, "c": 7.837}, "sites": [["U", "2c", 0.25, 0.25, 0.346], ["Ru", "2a", 0.75, 0.25, 0], ["As", "2c", 0.25, 0.25, 0.8344], ["O", "2b", 0.75, 0.25, 0.5]], "relaxed_in": "r²SCAN", "starting_structure": "a calculated one from the Alexandria database"}, "values": {"magnetic_order": "antiferromagnetic", "kind_of_order_is_decided_in_this_method": true, "net_moment_μB_per_formula_unit": 0.0, "site_moments_μB": {"U": [1.96, -1.96], "Ru": [0.1, -0.1, 0.0]}, "with_spin_orbit": {"sizes_of_spin_moments_μB": {"U": 1.79}}, "without_it_on_the_same_k_points": {"sizes_of_spin_moments_μB": {"U": 1.96}}}, "ground_state": {"method": "r²SCAN", "program": "dft", "energy_above_hull_meV_per_atom": 0}, "notes_on_the_results": {"notes": ["By their coarse meshes of k-points, the list's energies can be several meV off.", "Spins are opposed in half of the U–U pairs at 3.76 Å and in 3/4 at 4.08 Å.", "This is the lowest state found from eight collinear starts. The list's distances and energies, per U, are from rougher runs with fewer k-points, on the structure relaxed from parallel spins. With the two compared states relaxed and with the full k-points, this state lies 145 meV per U below parallel spins. The list leaves out further states, from +5.1 up."]}}